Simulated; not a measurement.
{"formula": "Mg5AgIn4", "space_group": "P4/mmm", "property": "electric field gradients and quadrupole couplings", "method": {"name": "r²SCAN", "program": "dft", "known_error": "In our tests on 74 crystals, 83 quadrupole couplings of various elements lay typically 10% from the measured ones, and within 25% four times in five, though small ones can be far off."}, "notes": ["The gradients are for atoms at rest. Vzz is the tensor's principal value of largest size. A coupling is the size of eQVzz/h, for the isotope's tabulated quadrupole moment Q (Stone, IAEA, INDC(NDS)-0833, 2021). A site's number counts its element's sites in the structure's order.", "Spin–orbit coupling is left out, which can move the gradients at and beside In. In our tests it moved some heavy elements' by next to nothing, and Bi's in Bi₂Se₃ by over half."], "caution": "Some of these results are doubtful; see the notes after them.", "values": {"sites": {"Mg1": {"Vzz_1e21_V_per_m2": 0.14, "asymmetry": 0.0, "isotope": "25Mg", "quadrupole_coupling_size_MHz": 0.651, "highest_NQR_line_MHz": 0.195}, "Mg2": {"Vzz_1e21_V_per_m2": 0.19, "asymmetry": 0.0, "isotope": "25Mg", "quadrupole_coupling_size_MHz": 0.91, "highest_NQR_line_MHz": 0.273}, "Mg3": {"Vzz_1e21_V_per_m2": 0.2, "asymmetry": 0.0, "isotope": "25Mg", "quadrupole_coupling_size_MHz": 0.966, "highest_NQR_line_MHz": 0.29}, "Ag": {"Vzz_1e21_V_per_m2": 2.79, "asymmetry": 0.0}, "In1": {"Vzz_1e21_V_per_m2": -4.02, "asymmetry": 0.0, "Vzz_axis": "along c", "isotope": "115In", "quadrupole_coupling_size_MHz": 75.0, "highest_NQR_line_MHz": 12.5}, "In2": {"Vzz_1e21_V_per_m2": -3.09, "asymmetry": 0.0, "Vzz_axis": "along c", "isotope": "115In", "quadrupole_coupling_size_MHz": 57.7, "highest_NQR_line_MHz": 9.62}}}, "structure": {"cell": {"a": 3.231, "c": 20.894}, "sites": [["Mg", "1a", 0, 0, 0], ["Mg", "2g", 0, 0, 0.2094], ["Mg", "2g", 0, 0, 0.4173], ["Ag", "1d", 0.5, 0.5, 0.5], ["In", "2h", 0.5, 0.5, 0.1045], ["In", "2h", 0.5, 0.5, 0.3129]], "relaxed_in": "r²SCAN", "starting_structure": "a calculated one from the Alexandria database"}, "ground_state": {"method": "r²SCAN", "program": "dft", "energy_above_hull_meV_per_atom": 10, "magnetic_order": "none"}, "notes_on_the_results": {"notes": ["By Löwdin's projections, In1's p orbital along the axis of Vzz holds 1.11 electrons, and the two across it 0.83 each on average; In2's p orbital along the axis of Vzz holds 1.16 electrons, and the two across it 0.85 each on average. These counts move charge from anions to cations, so they compare only between sites with like neighbours, and to about 0.03 electron. In our tests such counts followed large changes of a gradient, but not always those of about 10%.", "At Mg1, Mg2, Mg3 and Ag, a coarser mesh of k-points may change the gradient by up to a quarter, or by 0.04 × 10²¹ V/m² where it is small.", "The remaining notes are on the crystal's structure and ground state.", "The crystal's relaxation moved far from the starting structure.", "Learned potentials relaxed some other structures of this formula and put them higher, and DFT didn't calculate them, so one may still be lower."]}, "run_times": {"this_property": ["r²SCAN single point with electric field gradients, 2 runs (10 atoms): 9 s (900 k-points) and 22 s (1,944 k-points) on 16 vCPUs (Intel Xeon).", "r²SCAN single point (10 atoms, 484 k-points): 31 s on 4 vCPUs (Intel Xeon).", "Together these used 10 vCPU-minutes."]}}